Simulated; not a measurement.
{"formula": "TiIrAl5", "space_group": "P4/mmm", "property": "relaxed structure and formation energy", "method": {"name": "r²SCAN", "program": "dft", "known_error": "On alloys and other crystals with few anions or none in our tests, it missed measured formation enthalpies by 0.05 eV per atom and volumes by 1.5% on average. Its competing phases and elements may have used any of our builds. Put on one zero, their energies agreed within 0.13 meV per atom in nine of ten, but about one magnetic run in fifty ended in another state."}, "notes": ["A learned potential took the relaxation's first steps, and DFT finished it. No distortion of lower symmetry was looked for, except any that an order of spins or orbitals brings, so the crystal may be unstable against one.", "The values with spin–orbit coupling rest on a further run, with no atom moved. All the others leave it out.", "The hull is built from a list of measured and predicted phases of these elements, in the same method. Most of those were relaxed by a learned potential and then loosely by DFT, which in a few left the potential's cell as it was.", "In our tests the cohesive energies of 22 transition metals missed by 0.4 eV per atom on average, and a compound carries its elements' errors in proportion.", "The states at the Fermi level are averaged over about 0.1 eV.", "A label such as Al1 counts that element's sites, in the structure's order.", "The formation energy is relative to ω-Ti (lower in r²SCAN than its usual form), fcc Ir and fcc Al.", "Our list of phases has no other structure of this formula, so none was compared."], "structure": {"cell": {"a": 4.141, "c": 6.595}, "sites": [["Ti", "1a", 0, 0, 0], ["Ir", "1b", 0, 0, 0.5], ["Al", "1c", 0.5, 0.5, 0], ["Al", "4i", 0, 0.5, 0.2904]], "relaxed_in": "r²SCAN", "before_relaxation": {"source": "a calculated one from the Alexandria database", "space_group": "P4/mmm", "cell": {"a": 4.169, "c": 6.606}, "sites": [["Ti", "1a", 0, 0, 0], ["Ir", "1b", 0, 0, 0.5], ["Al", "1c", 0.5, 0.5, 0], ["Al", "4i", 0, 0.5, 0.2886]]}}, "values": {"formation_energy_eV_per_atom": -0.604, "energy_above_hull_meV_per_atom": 35, "cohesive_energy_eV_per_atom": 4.86, "band_gap_eV": 0.0, "states_at_fermi_level_per_eV_per_atom": 0.4, "unenhanced_sommerfeld_coefficient_mJ_per_K2_per_mol_of_atoms": 0.94, "density_g_per_cm3": 5.51, "volume_Å3_per_atom": 16.16, "magnetic_order": "none", "formation_energy_with_spin_orbit_eV_per_atom": -0.598, "band_gap_with_spin_orbit_eV": 0.0, "states_at_fermi_level_with_spin_orbit_per_eV_per_atom": 0.41, "dimensions_of_bonding": 3, "is_polar": false, "nearest_neighbours_Å": {"Ir–Al": 2.49, "Al–Al": 2.76, "Ti–Al": 2.82}, "neighbours": {"Ti": "12 Al (8 at 2.82 and 4 at 2.93 Å) and 2 Ir at 3.30 Å", "Ir": "8 Al at 2.49 Å and 2 Ti at 3.30 Å", "Al1": "8 Al at 2.82 Å and 4 Ti at 2.93 Å [cuboctahedron]", "Al2": "2 Ir at 2.49 Å (113° apart), 7 Al (1 at 2.76, 2 at 2.82 and 4 at 2.93 Å) and 2 Ti at 2.82 Å"}, "lowest_mixture_of_other_formulas": [{"formula": "TiAl3", "space_group": "I4/mmm", "share_of_atoms": 0.485, "formation_energy_eV_per_atom": -0.44}, {"formula": "Ir2Al5", "space_group": "P6_3/mmc", "share_of_atoms": 0.434, "formation_energy_eV_per_atom": -0.814, "structure_is_by_analogy": true}, {"formula": "Ti8Ir7Al15", "space_group": "Imm2", "share_of_atoms": 0.081, "formation_energy_eV_per_atom": -0.896, "structure_is_by_analogy": true}], "energy_above_that_mixture_meV_per_atom": 35}, "notes_on_the_results": {"notes": ["No lower state came from starting with parallel or opposed spins."]}, "run_times": {"relaxation_and_ground_state": ["The learned potential PET-MAD, first guess at the structure, which DFT may not use (7 atoms): 11 s on 4 vCPUs (AMD EPYC).", "r²SCAN single point, 10 runs: from 5 s (7 atoms, 96 k-points, spin-polarised) to 20 s (14 atoms, 144 k-points, spin-polarised, light settings) on 4 vCPUs (AMD EPYC), summing to 93 s.", "r²SCAN relaxation (7 atoms, 384 k-points, 5 steps): 7 s on 4 vCPUs (AMD EPYC).", "r²SCAN single point with band energies (7 atoms, 384 k-points, bands at 186 k-points): 7 s on 4 vCPUs (AMD EPYC).", "r²SCAN single point with density of states (7 atoms, 245 k-points, 1,960-point k-mesh for the density of states): 5 s on 4 vCPUs (AMD EPYC).", "r²SCAN+SOC single point with density of states (7 atoms, 245 k-points, 1,960-point k-mesh for the density of states): 10 s on 16 vCPUs (AMD EPYC).", "Together these used 11 vCPU-minutes."]}}